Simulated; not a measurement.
{"formula": "Y4Sc2Zn3C3", "space_group": "C2/c", "property": "electric field gradients and quadrupole couplings", "method": {"name": "r²SCAN", "program": "dft", "known_error": "In our tests on 74 crystals, 83 quadrupole couplings of various elements lay typically 10% from the measured ones, and within 25% four times in five, though small ones can be far off."}, "notes": ["The gradients are for atoms at rest. Vzz is the tensor's principal value of largest size. A coupling is the size of eQVzz/h, for the isotope's tabulated quadrupole moment Q (Stone, IAEA, INDC(NDS)-0833, 2021). A site's number counts its element's sites in the structure's order."], "caution": "Some of these results are doubtful; see the notes after them.", "structure": {"cell": {"a": 10.582, "b": 6.11, "c": 14.763, "beta": 103.71}, "sites": [["Y", "8f", 0.1164, 0.0797, 0.1003], ["Y", "8f", 0.2154, 0.085, 0.3998], ["Sc", "8f", 0.062, 0.4136, 0.9281], ["Zn", "4e", 0, 0.3428, 0.25], ["Zn", "8f", 0.1206, 0.2947, 0.7501], ["C", "4c", 0.25, 0.25, 0], ["C", "8f", 0.0813, 0.2556, 0.4996]], "relaxed_in": "r²SCAN", "starting_structure": "a calculated one from the Open Quantum Materials Database"}, "values": {"sites": {"Y1": {"Vzz_1e21_V_per_m2": -1.87, "asymmetry": 0.99}, "Y2": {"Vzz_1e21_V_per_m2": 1.83, "asymmetry": 0.94}, "Sc": {"Vzz_1e21_V_per_m2": 1.13, "asymmetry": 0.4, "Vzz_axis": "at 89° to its shortest bond (to C)", "isotope": "45Sc", "quadrupole_coupling_size_MHz": 6.03, "highest_NQR_line_MHz": 1.27}, "Zn1": {"Vzz_1e21_V_per_m2": 4.42, "asymmetry": 0.75, "isotope": "67Zn", "quadrupole_coupling_size_MHz": 13.0, "highest_NQR_line_MHz": 3.6}, "Zn2": {"Vzz_1e21_V_per_m2": 4.69, "asymmetry": 0.49, "isotope": "67Zn", "quadrupole_coupling_size_MHz": 13.8, "highest_NQR_line_MHz": 3.98}, "C1": {"Vzz_1e21_V_per_m2": 1.5, "asymmetry": 0.79}, "C2": {"Vzz_1e21_V_per_m2": 1.45, "asymmetry": 0.23}}}, "ground_state": {"method": "r²SCAN", "program": "dft", "energy_above_hull_meV_per_atom": 97, "magnetic_order": "none"}, "notes_on_the_results": {"notes": ["At Y1, Y2, Zn1, Zn2, C1 and C2, a coarser mesh of k-points may change the gradient by up to a quarter, or by 0.04 × 10²¹ V/m² where it is small.", "Where the asymmetry is near 1, Vzz's sign and axis say little."]}, "run_times": {"this_property": ["r²SCAN single point with electric field gradients, 2 runs (24 atoms): 14 s (192 k-points) and 96 s (432 k-points) on 16 vCPUs."]}}